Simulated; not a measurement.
{"formula": "Bi2In2Se5", "space_group": "P-3m1", "property": "Seebeck coefficient against doping and temperature", "of": {"carriers": "holes"}, "method": {"name": "Boltzmann equation at a constant relaxation time, on HSE06's bands with spin–orbit coupling, as our own script fitted them to its levels and r²SCAN's", "program": "The DFT code and BoltzTraP2 26.3.1", "known_error": "In our tests on five undoped semimetals at 300 K, it had the wrong sign in two, and missed the measured coefficients by 8 to 79 μV/K, while it gave another, Fe₂VAl, a false gap of about 1 eV. In later tests with the DFT code on ScAs and WSi₂, whose bands overlap by over 1 eV, it had the right signs, and missed their small coefficients by up to 7 μV/K. Our only test on a doped crystal whose bands overlap by over 0.1 eV in r²SCAN was Cu₃SbSe₄, which is really a semiconductor, and there it missed measured coefficients by up to 370 μV/K. Our checks add no k-points between the lines that a note describes, so a value can occasionally be off by several times what they show, above all where many bands cross near an edge, as in a supercell."}, "notes": ["Each mass is that of one parabolic band with as many holes and the same conductivity or Seebeck coefficient. Those are of the holes alone, and count the undoped crystal's own among them.", "The values without an axis are for grains of all orientations side by side.", "While one sign of carrier conducts, the coefficient depends on how the relaxation time changes with energy, and not on its length. The second set of values has scattering in proportion to the density of states, which in doped crystals missed measurements by more, nearly always falling short, and sometimes had the wrong sign. Among undoped semimetals it had the measured sign in CoSi, NbP, NbAs, TaAs and ScAs, but on r²SCAN's bands not in Fe₂VAl.", "Doping only moves the Fermi level in the static crystal's bands, which is crude at 10²¹ per cm³. Phonon drag and polarons are left out, and whether the crystal can be so doped or so heated isn't calculated."], "caution": "Some of these results are doubtful; see the notes after them.", "structure": {"cell": {"a": 4.157, "c": 16.326}, "sites": [["Bi", "2c", 0, 0, 0.322], ["In", "2d", "1/3", "2/3", 0.1005], ["Se", "1a", 0, 0, 0], ["Se", "2d", "1/3", "2/3", 0.4157], ["Se", "2d", "1/3", "2/3", 0.799]], "relaxed_in": "r²SCAN+rVV10", "starting_structure": "a calculated one from the Alexandria database"}, "values": {"net_doping_per_cm3": [1e+18, 1e+19, 1e+20, 1e+21], "seebeck_coefficient_microvolt_per_K": {"300 K": [10, 10, 12, 16], "600 K": [13, 13, 16, 25], "900 K": [8, 9, 12, 26]}, "seebeck_coefficient_with_scattering_by_density_of_states_microvolt_per_K": {"300 K": [0, 0, 0, -11], "600 K": [-1, -1, -2, -12], "900 K": [1, 1, 0, -4]}, "seebeck_coefficient_by_axis_microvolt_per_K": {"a": {"300 K": [11, 12, 13, 15], "600 K": [18, 18, 20, 26], "900 K": [17, 17, 20, 30]}, "c": {"300 K": [1, 2, 11, 24], "600 K": [-13, -13, -4, 23], "900 K": [-34, -33, -28, 1]}}, "conductivity_over_relaxation_time_1e18_per_ohm_m_s": {"300 K": [59, 60, 61, 82], "600 K": [63, 63, 64, 79], "900 K": [68, 68, 69, 78]}, "conductivity_over_relaxation_time_by_axis_1e18_per_ohm_m_s": {"a": {"300 K": [77, 78, 79, 100], "600 K": [80, 80, 82, 100], "900 K": [85, 85, 86, 100]}, "c": {"300 K": [23, 23, 24, 40], "600 K": [29, 29, 29, 36], "900 K": [35, 35, 34, 35]}}, "undoped_seebeck_coefficient_microvolt_per_K": {"300 K": 10, "600 K": 13, "900 K": 8}, "undoped_seebeck_coefficient_with_scattering_by_density_of_states_microvolt_per_K": {"300 K": 0, "600 K": -1, "900 K": 1}, "undoped_seebeck_coefficient_by_axis_microvolt_per_K": {"a": {"300 K": 11, "600 K": 18, "900 K": 17}, "c": {"300 K": 1, "600 K": -14, "900 K": -34}}, "undoped_conductivity_over_relaxation_time_1e18_per_ohm_m_s": {"300 K": 59, "600 K": 63, "900 K": 68}, "undoped_conductivity_over_relaxation_time_by_axis_1e18_per_ohm_m_s": {"a": {"300 K": 77, "600 K": 80, "900 K": 85}, "c": {"300 K": 23, "600 K": 29, "900 K": 35}}, "undoped_carriers_of_each_sign_per_cm3": {"300 K": 3.7e+20, "600 K": 4.3e+20, "900 K": 5.4e+20}, "fermi_level_below_the_valence_band_top_eV": {"300 K": [0.17, 0.17, 0.19, 0.31], "600 K": [0.17, 0.17, 0.18, 0.3], "900 K": [0.16, 0.16, 0.18, 0.29]}, "conductivity_mass_in_electron_masses": {"300 K": [0.26, 0.27, 0.28, 0.43], "600 K": [0.31, 0.31, 0.32, 0.48], "900 K": [0.39, 0.39, 0.4, 0.54]}, "seebeck_mass_in_electron_masses": {"300 K": [0.82, 0.82, 0.82, 0.78], "600 K": [0.85, 0.85, 0.85, 0.8], "900 K": [0.87, 0.87, 0.87, 0.82]}, "highest_power_factor_over_relaxation_time_1e10_W_per_m_K2_s": {"300 K": 2.4, "600 K": 5.1, "900 K": 5.3}, "doping_at_that_power_factor_per_cm3": {"300 K": 7e+20, "600 K": 9e+20, "900 K": 1e+21}, "seebeck_coefficient_at_that_power_factor_microvolt_per_K": {"300 K": 18, "600 K": 26, "900 K": 26}, "overlap_of_these_bands_eV": 0.63}, "ground_state": {"method": "r²SCAN+rVV10", "program": "dft", "energy_above_hull_meV_per_atom": 59, "magnetic_order": "none"}, "notes_on_the_results": {"notes": ["The bands are r²SCAN's, corrected by a fit to HSE06's own levels at 34 k-points. Near the edges the fit misses a point that is left out of it by about 6 meV, on average.", "The bands have an overlap of 0.63 eV, against an overlap of 0.53 eV in r²SCAN with spin–orbit coupling. A narrow gap or an overlap can change much with the method, and these results with it. HSE06 was made self-consistent on a thin k-mesh, which can widen a narrow gap by about 0.05 eV.", "The sums count the calculated bands' states within 1.2 eV of the band edges, with BoltzTraP2's limit on the Fermi function's argument (fd._FD_XMAX) set to 60. For the second set, our script finds the mean squared velocity at each energy in bins of 0.005 meV, on up to eight randomly shifted k-meshes.", "BoltzTraP2 interpolated the bands from 5,058 k-points that symmetry leaves distinct, and misses further points near the edges by about 1 meV. The crystal's lattice planes lie up to 16.3 Å apart, so each k-point near a band edge was put on a line of 16 across the zone, at right angles to those planes. As a check, the sums were repeated with lines of half as many, and with a Fourier series that is smoother from one line to the next, and on a coarser mesh of the interpolated bands, each time with other random shifts. That changes the given tables of Seebeck coefficients and conductivities by 1% or less, with a coefficient's size taken as at least 86 μV/K and at most 500.", "If the real crystal has a gap, even HSE06 may leave it too narrow or closed, since the structure was relaxed without one, which can move the bonds that set it.", "The undoped crystal's own electrons and holes change the coefficient by 10 μV/K or more up to 10²⁰ per cm³ at 300 K, up to 10²¹ at 600 K and up to 10²¹ at 900 K, and the second set's often at heavier doping and lower temperature too. Those values hang on the overlap, and on giving electrons and holes the same relaxation time.", "The undoped values hang on the overlap, and the coefficient above all on the assumption that electrons and holes have the same relaxation time. At 600 K the two sets disagree even in its sign, so the bands alone don't settle it.", "The highest power factor is sought among the dopings of 10¹⁷ to 10²¹ per cm³ that give the coefficient the carriers' own sign, and leave the Fermi level within 0.5 eV of the overlap. At 900 K it is still rising at one of those limits. At 300, 600 and 900 K its coefficient is under 100 μV/K in size, so the carriers' own conduction of heat would leave a poor thermoelectric.", "The remaining notes are on the crystal's structure and ground state.", "Spin–orbit coupling takes the ground state's density of states at the Fermi level from 0.16 to 0.22 per eV per atom."]}, "run_times": {"this_property": ["r²SCAN single point, 2 runs (9 atoms): 9 s (72 k-points) and 22 s (441 k-points) on 4 vCPUs (AMD EPYC).", "r²SCAN single point with band energies, 2 runs (9 atoms, 225 k-points): 11 s (bands at 115 k-points) and 25 s (bands at 401 k-points) on 16 vCPUs (AMD EPYC).", "r²SCAN single point with band energies, 2 runs (9 atoms, 225 k-points): 22 s (bands at 21 k-points) and 29 s (bands at 35 k-points) on 4 vCPUs (AMD EPYC).", "r²SCAN+SOC single point with band energies, 13 runs (9 atoms, 300 k-points): from 16 s (bands at 4 k-points) to 45 s (bands at 91 k-points) on 16 vCPUs (AMD EPYC), summing to 7.1 min.", "Gaussian-process model of a hybrid's correction to the bands, 3 runs: 2 s each on 4 vCPUs (AMD EPYC), summing to 6 s.", "HSE06+SOC single point with band energies, 2 runs (9 atoms, 16 k-points, light settings): 2.3 min (bands at 12 k-points) and 3.1 min (bands at 18 k-points) on 16 vCPUs (AMD EPYC).", "r²SCAN+SOC single point with band energies, 41 runs (9 atoms, 300 k-points): from 39 s to 6.1 min (both of those: bands at 107 k-points) on 16 vCPUs (Intel Xeon), summing to 80 min.", "BoltzTraP2, band interpolation and Boltzmann transport, 2 runs (9 atoms, 7 bands, 5,058 irreducible k-points): 3.9 to 4.8 min each on 16 vCPUs (AMD EPYC).", "BoltzTraP2, band interpolation and Boltzmann transport, 2 runs (9 atoms, 7 bands): 1.7 min (2,546 irreducible k-points) and 3.1 min (5,058 irreducible k-points) on 4 vCPUs (AMD EPYC).", "Together these used 28 vCPU-hours."]}}